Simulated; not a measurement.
{"title": "HBr splitting its H–Br bond, from starts over Ga and NH, on GaN(10-10), with one OH on each top Ga and one H on each top N", "sort": "an etchant's dissociation", "process": "chemical etching, by neutral molecules or atoms in a vacuum, with no ions, light or solvent", "equation": "*NH + HBr(g) → Br (held as an anion, with a Bader charge of -0.7, near the surface but with no covalent bond to it) + *NH–H", "notation": "A star marks an atom that is bound to the rest of the solid, a dot a dangling bond, and (g) one molecule or atom in the gas.", "surface": "GaN(10-10), with one OH on each top Ga and one H on each top N.", "molecules": ["HBr, hydrogen bromide"], "series": [{"series": "A molecule parts over two of the surface's atoms (the proton's relay: none; the surface: GaN(10-10), with one OH on each top Ga and one H on each top N; the atoms to which its halves are drawn: Ga and NH)", "what_changes": "the etchant", "here": "HBr"}, {"series": "A molecule parts over two of the surface's atoms (the etchant: HBr; the proton's relay: none; the atoms to which its halves are drawn: a cation and NH)", "what_changes": "the surface and its site", "here": "GaN(10-10), with one OH on each top Ga and one H on each top N; Ga and NH"}], "method": {"slab": "The slab was cut from the bulk crystal, with 4 bilayers and the same ending on its back. That and the lowest 2 bilayers are held. The best arrangements from annealing with the learned potential PET-MAD-S were at most 0.01 eV lower in DFT. For this record DFT relaxed all but the 66 held atoms of the slab's 132 (Ga₄₈N₄₈H₂₄O₁₂), in a periodic cell of 10.85 by 10.35 Å at 118° (0.99 nm²) that is 27.5 Å high. The cell's sides and the held atoms' places were set beforehand, with our DFT code, another plane-wave PAW code.", "dft": "Plane-wave PAW DFT in VASP 6.6.1, with a cutoff of 500 eV, the Γ point alone, Gaussian smearing of 0.01 eV and a dipole correction. Each gas is one molecule in a box, at the same cutoff. The PAW datasets are VASP's Br_GW, Ga_d, H_GW, N_GW_new and O_GW_new, whose projectors are applied in real space on slabs. Structures were converged on r²SCAN+rVV10's own forces, to 0.03 eV/Å unless a doubt says otherwise, by our optimiser, in which a learned potential only chooses the next point. Each energy is then a single point from a fresh start, with its total moment held at a whole number. Where a closed shell on a slab had orbitals that polarise easily, or a narrow gap, a start with opposed moments was tried too, and a triplet if that won, if the gap was narrow or, in r²SCAN+rVV10, if one atom had filled and empty levels close together. A molecule with a small gap was tried at other total moments. Other methods began from r²SCAN+rVV10's moments, and on a slab kept an open shell's total. The lowest state is given, and that search can miss a lower one. The values in HSE06-D3(BJ), rev-vdW-DF2 and RPBE are such single points on r²SCAN+rVV10's structures, and not those methods' own minima or saddles. RPBE has no dispersion term, so can put a state that dispersion binds, as it does a large adsorbed molecule, far too high. Short launches in RPBE start each run, seed its spins, and print the charges of r²SCAN+rVV10's orbitals, which they then hold still. Their energies and forces, of which VASP can warn, aren't used. HSE06's exact exchange is on VASP's coarser grid (PRECFOCK = Fast), which by an estimate puts about 1% of such cases off by 0.02 to 0.05 eV, or over 10% of a small value.", "search": "Paths were searched with the potential PET-MAD (PET-MAD-S 1.6, learned from r²SCAN without spin), with D3(BJ) added. From 6 choices of reacting atoms it relaxed 240 poses with the bonds half made, tried to climb from 16 of them to saddles, and drove the bonds from 78 other starts, and found 0 paths. The choices were of these sorts: over two bonded atoms; over two atoms that aren't bonded. A path, or another reaction altogether, may exist. Beside those counts, a second search from 28 new starts, with another learned potential, offered DFT no further path.", "zero_point_terms": "They are harmonic, from the vibrations of 14 atoms at and around the reacting bonds, with all the others held. DFT's are from central differences of 0.03 Å, which soften the turning of an X–H, so that a free H₂'s or HF's reads up to about 200i cm⁻¹. "}, "known_errors": ["This sort of step hasn't been checked against measurements. Where 17 saddles from the same search were set against experiments, mostly for small molecules on silicon and metals, r²SCAN+rVV10's energy from the gas was off by 0.38 eV on average (70% of their mean size), and too low in 16. These checks, and any counts of repeated searches, are from calculations in our DFT code, another code. The quickest 26 of 28 steps that were searched afresh in both codes had the same sort of outcome, though in one a search found only a part of the path. Their r²SCAN+rVV10 barriers and other energies differed by a mean 0.018 eV (under 2%), and by at most 0.05 eV but for two reaction energies (0.13 and 0.28 eV), whose searches probably found different products. The other 2 weren't compared.", "In a random 44 steps with a whole barrier, a harder search from another seed moved that by a mean 0.04 eV (3%), and lowered no highest saddle by over 0.05 eV, but in two it found only a barrier 0.3 or 0.5 eV (5 or 48%) higher. Of eight with a partial or stray path, it lowered one by 1.05 eV (75% of those barriers' mean). Of 11 with no barrier, it gave a saddle in one. ", "Energies are electronic ones, extrapolated to no smearing, with no zero-point, thermal or entropy terms and no spin–orbit coupling. They hold for this slab and coverage, and the slab's size wasn't varied for this case."], "doubts": ["Some of these results are doubtful; see the notes after them."], "reacting_bonds": {"mechanism_searched": "The molecule's Br is drawn towards Ga, but may end elsewhere. Its H goes to NH.", "where_the_product's_search_began": "over two atoms that aren't bonded", "bonds_to_form": ["N96–H134"], "bonds_to_break": ["Br133–H134"], "pairs_that_the_search_drew_together": ["Ga85–Br133"]}, "outcome": "No path for this step was found, so the barrier is unknown. The search ended thus: “The search with the potential found no path.” The product is the lowest that a separate search with the potential found, relaxed by DFT.", "values": [{"quantity": "barrier", "definition": "No path was found.", "eV": null}, {"quantity": "reaction energy, with further reactions", "definition": "The energy of the surface after the step less that of the reactants apart. It's negative where the step releases energy. It isn't that of the equation as written, since other bonds have changed too (in the surface after the step, N96–H114 parted).", "eV": {"r²SCAN+rVV10": -1.12, "HSE06-D3(BJ)": -1.19, "rev-vdW-DF2": -0.98, "RPBE": -0.36}, "agreement": "The slab's 3 methods with dispersion agree on the sign, and span 0.21 eV, or 19% of r²SCAN+rVV10's value. RPBE, without dispersion, has the same sign as r²SCAN+rVV10.", "zero_point_term_to_add_eV": {"r²SCAN+rVV10": 0.17}}], "states": {"about": "All of these are r²SCAN+rVV10's, unless a key names another method. An atom's number is its place in the cell, and a bonded neighbour is any atom within about 1.3 times the sum of the covalent radii, which at a saddle can be a mere contact. Energies count from the surface before the step, with any arriving gas far away. Stiff vibrations are the harmonic ones above 1300 cm⁻¹, of the atoms around the reacting bonds alone. A slab's gap and edges are those of the whole thin slab at its k-points, surface states and underside included, so they aren't the material's own. Where a molecule has no bound empty level, its LUMO is a state of its box. The dipole is the whole cell's, and is positive where its positive end is on top. Bader's charges are from VASP's smooth valence density, in basins that critic2 found, and in tests lay up to 0.23 e from those of our DFT code (about 6% of Si's, and 10% of H's). ", "in_order": [{"state": "the surface before the step", "is": "a minimum", "stiff_vibrations_per_cm": [3346, 3348, 3715], "bonded_neighbours_Å": {"Ga85": "O97 1.83, N79 1.94, N81 1.95, N91 1.95", "N96": "H114 1.03, Ga74 1.94, Ga77 1.94, Ga90 1.95"}, "bader_charges_e": {"Ga85": 1.7, "N96": -1.53}, "gap_eV": {"r²SCAN+rVV10": 2.88, "HSE06-D3(BJ)": 3.84}, "band_edges_from_the_vacuum_eV": {"r²SCAN+rVV10": {"highest_filled": -6.52, "lowest_empty": -3.64}, "HSE06-D3(BJ)": {"highest_filled": -7.14, "lowest_empty": -3.3}}, "dipole_e_Å": -0.02}, {"state": "the arriving gas", "is": "a molecule of HBr", "lengths_Å": {"Br133–H134": 1.42}, "stiff_vibrations_per_cm": [2650], "bonded_neighbours_Å": {"Br133": "H134 1.42", "H134": "Br133 1.42"}, "bader_charges_e": {"Br133": -0.13, "H134": 0.13}, "homo_lumo_gap_eV": {"r²SCAN+rVV10": 6.77, "HSE06-D3(BJ)": 7.31}}, {"state": "the surface after the step", "is": "a minimum", "energy_eV": -1.12, "lengths_Å": {"N96–H134": 1.03, "Br133–H134": 2.38, "Ga85–Br133": 5.98}, "stiff_vibrations_per_cm": [1333, 2719, 3206, 3385, 3622], "bonded_neighbours_Å": {"Ga85": "O97 1.82, N79 1.94, N81 1.95, N91 1.96", "N96": "H134 1.03, Ga74 1.93, Ga77 1.94, Ga90 1.95", "Br133": "none", "H134": "N96 1.03"}, "bader_charges_e": {"Ga85": 1.7, "N96": -1.55, "Br133": -0.7, "H134": 0.47, "sum over the atoms from the gas": -0.23}, "gap_eV": {"r²SCAN+rVV10": 2.65, "HSE06-D3(BJ)": 3.5}, "band_edges_from_the_vacuum_eV": {"r²SCAN+rVV10": {"highest_filled": -6.98, "lowest_empty": -4.34}, "HSE06-D3(BJ)": {"highest_filled": -7.51, "lowest_empty": -4.01}}, "dipole_e_Å": -0.4, "other_bonds_since_the_reactants": "O105–H114 formed, and N96–H114 parted"}]}, "structures": {"about": "Positions in Å of the reacting groups and the atoms that hold them, with the vacuum along +z. The minima and saddles are r²SCAN+rVV10's. The slab is periodic in its plane, so two bonded atoms may be printed a cell apart.", "the surface before the step": "Ga74 -4.94 9.11 16.43; Ga77 -7.73 7.59 16.43; N79 -3.40 6.26 16.42; N81 -0.60 7.78 16.43; Ga85 -2.29 7.55 17.37; Ga90 -5.08 6.03 17.37; N91 -3.22 9.26 17.31; N96 -6.01 7.75 17.31; O97 -2.07 6.85 19.05; H114 -6.22 8.10 18.25", "the surface after the step": "Ga74 -4.93 9.10 16.43; Ga77 -7.72 7.57 16.45; N79 -3.39 6.27 16.40; N81 -0.61 7.79 16.40; Ga85 -2.29 7.54 17.36; Ga90 -5.07 6.02 17.37; N91 -3.21 9.26 17.30; N96 -5.99 7.74 17.30; O97 -2.08 6.82 19.02; H114 -6.11 10.77 19.33; Br133 -7.53 7.63 20.23; H134 -6.20 7.95 18.29"}, "notes_on_the_results": {"doubts": ["By the surface after the step, N96–H114 parted too. The search didn't ask for that, and the energies include it."]}, "run_times": ["search for the step's paths with the learned potential PET-MAD and D3(BJ), 2 runs (134 atoms): 8,105 to 9,047 s each on 16 vCPUs (AMD EPYC).", "starts for a second search with the learned potential PET-MAD and D3(BJ), 2 runs (134 atoms): 246 to 291 s each on 8 vCPUs (AMD EPYC).", "searches for saddles and their ends with a learned potential, and not DFT, 2 runs (134 atoms): 80 to 118 s each on one shared H100.", "search for the lowest product with the learned potential PET-MAD and D3(BJ) (134 atoms): 949 s on 16 vCPUs (AMD EPYC).", "r²SCAN+rVV10 relaxation in VASP, with the learned potential PET-MAD choosing the steps (132 atoms): 1,681 s on 16 vCPUs (AMD EPYC).", "r²SCAN+rVV10 single point in VASP, after a rough start in RPBE, 2 runs (132 to 134 atoms): 428 to 501 s each on 32 vCPUs (AMD EPYC, Intel Xeon).", "r²SCAN+rVV10 relaxation of a molecule in VASP, with the learned potential PET-MAD choosing the steps (2 atoms): 61 s on 8 vCPUs (AMD EPYC).", "r²SCAN+rVV10 single point of a molecule in VASP, after a rough start in RPBE (2 atoms): 95 s on 8 vCPUs (AMD EPYC).", "r²SCAN+rVV10 relaxation in VASP, with the learned potential PET-MAD choosing the steps (134 atoms): 547 s on 32 vCPUs (AMD EPYC).", "rev-vdW-DF2 single point of a molecule in VASP, after a rough start in RPBE (2 atoms): 32 s on 8 vCPUs (AMD EPYC).", "RPBE single point of a molecule in VASP, after a rough start in RPBE (2 atoms): 15 s on 8 vCPUs (AMD EPYC).", "HSE06-D3(BJ) single point of a molecule in VASP, after a rough start in RPBE (2 atoms): 23 s on 8 vCPUs (AMD EPYC).", "rev-vdW-DF2 single point in VASP, after a rough start in RPBE, 2 runs (132 to 134 atoms): 362 to 435 s each on 16 vCPUs (AMD EPYC, Intel Xeon).", "RPBE single point in VASP, after a rough start in RPBE, 2 runs (132 to 134 atoms): 379 to 401 s each on 16 vCPUs (AMD EPYC, Intel Xeon).", "HSE06-D3(BJ) single point in VASP, after a rough start in RPBE, 2 runs (132 to 134 atoms): 929 to 985 s each on 32 vCPUs (AMD EPYC).", "r²SCAN+rVV10 force constants by finite differences in VASP, 2 runs (132 to 134 atoms): 8,358 to 9,697 s each on 32 vCPUs (AMD EPYC).", "r²SCAN+rVV10 force constants by finite differences in VASP (2 atoms): 238 s on 8 vCPUs (AMD EPYC)."]}